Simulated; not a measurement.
{"formula": "Bi2Fe4O9", "space_group": "Pbam", "property": "surface energy and band edges", "of": {"face": "(1 1 0)", "terminations": ["2 O, with Fe at 0.20 Å beneath it as cut", "2 O, with Bi2Fe2O2 at 0.94 Å beneath it as cut"]}, "method": {"name": "r²SCAN+U (U = 2.5 eV on Fe) on a slab", "program": "dft"}, "notes": ["The slab's two sides differ, so its energy and stress are their means, and any pair of numbers is in the order of the terminations.", "With a U, the d or f electrons at a face may have several states, and no other was sought.", "The slab is bare and stoichiometric. A learned potential (PET-OMat) chose its cut.", "The values leave out spin–orbit coupling.", "The remaining notes are on the crystal's structure and ground state.", "A non-collinear magnetic order, of which none was calculated, may be lower.", "In our tests on oxides, the gap in r²SCAN with a U missed measured ones by 0.5 eV on average, and was about as often too wide as too narrow.", "r²SCAN+U can choose the wrong magnetic order, or give one to a crystal that really has none."], "caution": "Some of these results are doubtful; see the notes after them.", "values": {"mean_surface_energy_J_per_m2": null, "ionisation_energy_eV": null, "electron_affinity_eV": null}, "structure": {"cell": {"a": 8.036, "b": 8.462, "c": 6.036}, "sites": [["Bi", "4g", 0.1796, 0.3245, 0], ["Fe", "4e", 0, 0, 0.2592], ["Fe", "4h", 0.1474, 0.6638, 0.5], ["O", "2d", 0, 0.5, 0.5], ["O", "4g", 0.1503, 0.0692, 0], ["O", "4h", 0.134, 0.0931, 0.5], ["O", "8i", 0.1304, 0.7938, 0.2415]], "relaxed_in": "r²SCAN+U (U = 2.5 eV on Fe)", "starting_structure": "a measured one from the Crystallography Open Database", "slab": {"atoms": 180, "thickness_A": 17.5, "surface_cell": {"a": 12.07, "b": 13.14, "gamma": 117.3}}}, "ground_state": {"method": "r²SCAN+U", "program": "dft", "energy_above_hull_meV_per_atom": 0, "magnetic_order": "antiferromagnetic"}, "notes_on_the_results": {"notes": ["As cut, the slab has an electric field inside, from a polar cut or from charge that passes between its sides, and it wasn't relaxed. Another termination of this face needn't have one. Such a field tilts a slab's levels, and makes its energy depend on its thickness. So its figures are unreliable, and none is given as a value.", "The cut breaks 5.7 Fe–O (1.82 to 2.05 Å) and 2.8 Bi–O (2.17 to 2.48 Å) bonds per nm², besides 5.7 Bi–O (3.04 Å) contacts, for the two new faces together.", "The remaining notes are on the crystal's structure and ground state.", "In its magnetic order, a distortion shifts atoms by up to 0.01 Å, which is averaged out in the structure that is given."], "on_the_method": {"known_error": "None applies, since it gives no value."}}, "run_times": {"this_property": ["The learned potential PET-OMat, first guess at the structure, which DFT may not use (60 atoms): 15 s on 4 vCPUs (AMD EPYC).", "The learned potential PET-OMat, screening and relaxations of candidate slabs, 8 runs: from 9 s (at most 96 atoms) to 20 min (at most 200 atoms, 11 faces) on 16 vCPUs, summing to 37 min.", "r²SCAN+U relaxation in a fixed cell, 4 runs (4 k-points, spin-polarised, cell with vacuum): from 3.4 min (120 atoms, 6 steps) to 8.0 min (180 atoms, 6 steps) on 16 vCPUs (AMD EPYC), summing to 24 min.", "r²SCAN+U single point, 12 runs (spin-polarised): from 24 s (60 atoms, 12 k-points) to 6.6 min (180 atoms, 6 k-points, cell with vacuum) on 16 vCPUs, summing to 34 min.", "r²SCAN+U single point, 6 runs (spin-polarised): from 3.4 min (180 atoms, 4 k-points, cell with vacuum) to 1.7 h (180 atoms, 28 k-points, cell with vacuum) on 32 vCPUs, summing to 3.0 h.", "r²SCAN+U single point with band energies, 3 runs (spin-polarised): from 18 s (60 atoms, 8 k-points, bands at 1 k-point) to 16 min (180 atoms, 6 k-points, bands at 14 k-points, cell with vacuum) on 16 vCPUs (AMD EPYC), summing to 31 min.", "HSE06 single point with band energies (60 atoms, 6 k-points, bands at 1 k-point, spin-polarised): 1.9 min on 32 vCPUs (AMD EPYC).", "HSE06 single point, 2 runs (120 atoms, spin-polarised, cell with vacuum): 3.3 h (4 k-points) and 3.9 h (2 k-points) on 32 vCPUs.", "Together these used 360 vCPU-hours.", "These runs were for 5 cuts of its faces together."]}}